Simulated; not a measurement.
{"formula": "CaMgPb", "space_group": "Pnma", "property": "plasma frequency and Fermi velocity", "method": {"name": "r²SCAN", "program": "The DFT code and BoltzTraP2 26.3.1", "known_error": "In our tests on 28 metals, its plasma frequencies missed the measured ones by 13% in the median and were mostly too high, most of all in the magnets Fe and FeSn, at 1.7 and 2.6 times the measured."}, "notes": ["BoltzTraP2 interpolated the bands from 1904 irreducible k-points. The sums over the Fermi surface are at 300 K, without spin–orbit coupling. The plasma frequency is Drude's, unscreened. All electrons are taken to have one mean free path λ, which isn't calculated. Correlations that make electrons heavier are left out."], "caution": "Some of these results are doubtful; see the notes after them.", "values": {"plasma_frequency_eV": 0.44, "rms_fermi_velocity_1e5_m_per_s": 2.4, "resistivity_times_mean_free_path_1e-16_ohm_m2": 686, "lowest_plasma_frequency_eV": 0.36, "highest_plasma_frequency_eV": 0.5, "resistivity_times_mean_free_path_along_best_axis_1e-16_ohm_m2": 610, "resistivity_times_mean_free_path_along_worst_axis_1e-16_ohm_m2": 903}, "structure": {"cell": {"a": 7.933, "b": 4.728, "c": 8.878}, "sites": [["Ca", "4c", 0.021, 0.25, 0.1828], ["Mg", "4c", 0.1406, 0.25, 0.561], ["Pb", "4c", 0.2629, 0.25, 0.8825]], "relaxed_in": "r²SCAN", "starting_structure": "a calculated one from the Materials Project"}, "ground_state": {"method": "r²SCAN", "program": "dft", "energy_above_hull_meV_per_atom": 0, "magnetic_order": "none"}, "notes_on_the_results": {"notes": ["The plasma frequency is 0.50 eV along a, 0.43 along c and 0.36 along b, with a root mean square of 0.44. On their own k-mesh, these sums have 0.035 states per eV and atom at the Fermi level.", "The resistivity times λ is 610 × 10⁻¹⁶ Ω m² along a, 614 along c and 903 along b, with a harmonic mean of 686.", "In this method it has few carriers, whose number rests on a slight overlap of the bands, so these figures are only rough.", "The remaining notes are on the crystal's structure and ground state.", "The ground state's bands, in r²SCAN, touch or overlap only slightly, and that functional can close a real gap.", "Spin–orbit coupling takes the ground state's density of states at the Fermi level from 0.04 to 0.13 per eV per atom."]}, "run_times": {"this_property": ["r²SCAN single point with band energies, 9 runs (12 atoms, 144 k-points): from 10 s (bands at 52 k-points) to 78 s (bands at 1,904 k-points) on 16 vCPUs (AMD EPYC), summing to 3.9 min.", "BoltzTraP2, band interpolation and Boltzmann transport, 5 runs (12 atoms): from 2 s (5 bands, 52 irreducible k-points) to 16 s (7 bands, 1,904 irreducible k-points) on 4 vCPUs (AMD EPYC), summing to 27 s.", "Together these used 64 vCPU-minutes."]}}